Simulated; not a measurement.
{"material": "amorphous SiO₂/largely crystalline HfO₂ with an oxide layer of 75% Dy and 25% Sn", "family": "dipole layers between amorphous silica and largely crystalline hafnia", "design": {"dopant": "Dy", "codopant": "Sn", "share": 25}, "added_cations_1e14_per_cm2": {"Dy": 5.44, "Sn": 1.81}, "method": "Learned potentials made this structure. NEP89 quenched the two films, and PET-MAD relaxed them, and then, with every mass set to 25 u, melted the middle of the stack at 5000 K, held it at 3200 K for 4.5 ps, cooled it to 1400 K in 9 ps and then to 100 K, and relaxed it. r²SCAN in our DFT code at 500 eV (PAW, Γ point, dipole correction) then relaxed it for up to 12 steps, towards 0.12 eV/Å. Atoms tagged 0 stayed where the potentials put them, and those tagged 2 moved as one body. The undoped stacks' and crystalline oxides' values were calculated beforehand in our DFT code, with the same PAW files. A threshold shift is the vacuum step of a blank, which is the same stack with a layer of HfO₂, less this stack's. The learned potential is poor for open 4f shells, so it melted Y in place of Dy, and only the DFT relaxation tells the two apart. There Dy is trivalent, with its 4f electrons held in the core, so their levels are left out of the gap.", "check_against_measurements": "This method missed its check: for six elements, differences between mean shifts were 0.32 V off, where 0.25 was allowed and predicting no change gives 0.44. That supports a large change's direction, and not its size. The other quantities are unchecked. Measured with Dy alone, in other stacks: about −0.25 V from a 1 nm cap, of which an unknown share reached the interface (Van Elshocht et al., Journal of Vacuum Science and Technology B 27, 209, 2009). No measured shift was compared for Sn.", "limits": "There is no silicon channel, gate metal or fixed charge, and the layer was put at the interface by hand. The potentials have no explicit long-range electrostatics. PET-MAD's energies favour large dipoles more than r²SCAN's do, so it probably exaggerates differences between layers. The slab's free faces can set its gap. The melt's height is fixed by an assumed volume for each oxide, which the added thickness mostly repeats.", "note": "This is one small glass. Its step scatters from glass to glass by 0.6 to 1.2 V, depending on the layer, so only the mean of many is a prediction. A state's shares are as our DFT code divides it among the atoms, and another division would give other shares.", "caution": "Some of these results are doubtful; see the notes after them.", "zero_of_the_shifts": "The blank only adds HfO₂ to HfO₂, which should shift nothing, yet its vacuum step lies 0.26 ± 0.05 V from that of the stack with no layer, for an unknown cause. So the zero of these shifts is unsure by about that much, and those from the blank were mostly more negative than the measured ones. This layer's mean shift is negative from the blank and positive from the stack with no layer, so the calculation doesn't show which way it moves a threshold.", "threshold_shift_of_all_cells_V": {"mean": -0.245, "standard_error": 0.073, "cells": 123, "mean_from_the_stack_with_no_layer": 0.01}, "r2SCAN": {"vacuum_step_hafnia_less_silica_eV": -1.378, "slab_gap_eV": 3.261, "highest_filled_state_shares": {"O": 0.96, "Si": 0.0, "Hf": 0.03, "Dy": 0.01, "Sn": 0.0}, "lowest_empty_state_shares": {"O": 0.56, "Si": 0.01, "Hf": 0.08, "Dy": 0.05, "Sn": 0.3}, "threshold_shift_V": 0.427, "largest_force_left_eV_per_angstrom": 0.569, "dopants": {"Dy": {"effective_coordination_number": 5.22, "oxygen_bond_angstrom": 2.239, "share_of_its_oxygens_on_Si": 0.45, "share_of_its_oxygens_on_Hf": 0.72}, "Sn": {"effective_coordination_number": 4.63, "oxygen_bond_angstrom": 2.019, "share_of_its_oxygens_on_Si": 0.33, "share_of_its_oxygens_on_Hf": 0.44}}, "Si_O_Si_bridges": 41, "oxygens_on_one_Si": 14, "O_O_bonds": 0}, "structure_from_the_learned_potentials": {"cell_angstrom": [10.5, 10.5, 29.0], "elements": "O O O O Si O O Si O O O Si O O Si O O Si O O O O O O O O O O Si O Si O Si O O Si O Si O O O O Si O Si O O Si O O Si Si Si O O Si O O O O O Si Si O Si Si O Si Si Si O O O O O O O O O O Hf Hf Hf Hf Hf O Hf O O Hf Hf O O O O O O O O Hf O O O Hf Hf O Hf O O Hf Hf O Hf O O Hf O O O O O O Hf O O Hf Hf Hf O O Hf Hf Hf O Hf O O O O O O O O O O Dy O Sn Dy O O O Dy O O Dy Sn O Dy O O O O O Dy", "tags": "010000101011000010001100101101100111011101101010101010001111111000110110212121212221211122121222221122121221111222212111122112112111222211111221111111111111111111111", "positions_angstrom": [[1.927, 1.31, 7.566], [8.35, 2.452, 15.818], [3.949, 4.829, 5.795], [0.362, 1.265, 5.445], [1.901, 1.433, 5.933], [4.692, 8.739, 5.31], [9.125, 10.358, 15.758], [2.369, 4.428, 5.924], [6.436, 2.668, 12.778], [0.579, 6.617, 7.368], [9.561, 9.83, 12.044], [7.127, 6.232, 10.804], [9.398, 4.539, 7.146], [5.057, 4.369, 7.995], [8.849, 8.543, 5.99], [2.846, 0.21, 5.418], [10.443, 3.562, 11.69], [0.757, 1.27, 8.682], [10.086, 7.746, 5.269], [2.122, 8.178, 5.79], [0.278, 0.366, 9.992], [5.978, 7.115, 11.542], [7.41, 8.107, 5.357], [7.438, 3.297, 8.371], [5.298, 2.677, 10.018], [5.612, 6.641, 6.604], [4.749, 7.853, 9.358], [8.395, 1.439, 11.215], [5.364, 5.053, 6.564], [9.91, 7.608, 12.985], [2.702, 5.423, 12.215], [6.166, 9.104, 7.429], [8.04, 3.655, 6.894], [2.442, 4.171, 11.113], [0.286, 5.011, 9.5], [8.889, 8.247, 9.219], [9.86, 1.13, 7.878], [7.237, 1.355, 12.387], [3.628, 0.907, 11.896], [1.155, 2.603, 9.477], [2.357, 2.89, 5.371], [7.823, 7.117, 9.621], [7.952, 0.956, 15.371], [6.804, 4.389, 6.083], [0.917, 3.82, 10.479], [1.598, 4.3, 7.38], [4.214, 8.977, 11.69], [5.981, 8.136, 6.121], [6.219, 0.186, 11.896], [1.528, 5.65, 5.17], [4.776, 10.429, 11.231], [9.491, 1.085, 6.29], [6.053, 3.759, 9.135], [8.904, 10.156, 5.839], [3.611, 9.394, 7.616], [0.962, 7.053, 5.851], [3.808, 4.785, 13.257], [8.421, 9.756, 9.642], [10.228, 8.02, 10.251], [1.54, 9.094, 12.187], [6.354, 4.996, 10.13], [8.107, 4.063, 16.025], [4.562, 7.575, 10.949], [8.875, 8.168, 7.564], [4.966, 9.235, 8.508], [0.256, 5.11, 7.884], [3.383, 6.549, 11.267], [0.078, 8.536, 11.793], [3.306, 9.262, 6.017], [9.278, 0.2, 10.662], [4.995, 10.416, 9.61], [8.444, 2.309, 6.07], [2.608, 6.599, 23.768], [2.077, 2.663, 19.712], [2.604, 1.35, 23.771], [8.125, 5.749, 11.898], [6.106, 9.039, 23.827], [7.948, 0.732, 13.76], [4.353, 1.39, 21.817], [4.416, 7.509, 15.229], [9.607, 5.228, 22.297], [4.356, 2.643, 23.401], [0.858, 7.892, 23.398], [0.152, 5.688, 16.307], [7.855, 7.892, 23.398], [9.78, 2.318, 19.335], [1.217, 7.291, 19.679], [9.726, 0.031, 20.241], [7.856, 1.392, 21.816], [0.857, 2.642, 23.399], [3.995, 2.384, 19.918], [2.607, 9.04, 23.83], [1.944, 9.147, 15.147], [0.858, 4.113, 22.01], [0.852, 1.391, 21.815], [2.607, 3.791, 23.828], [9.605, 6.596, 23.769], [7.854, 6.642, 21.814], [4.391, 10.274, 14.287], [0.892, 1.015, 19.61], [6.105, 6.599, 23.768], [9.607, 3.788, 23.822], [2.7, 0.091, 20.19], [2.609, 10.478, 22.302], [9.001, 8.743, 14.404], [6.106, 1.35, 23.771], [6.106, 5.228, 22.298], [9.833, 8.032, 19.626], [2.442, 5.488, 20.13], [7.974, 1.047, 19.655], [5.442, 9.216, 15.463], [7.856, 9.365, 22.011], [6.106, 10.479, 22.301], [9.607, 9.036, 23.822], [6.107, 3.79, 23.825], [7.814, 4.693, 19.245], [4.354, 6.64, 21.812], [6.49, 4.292, 16.068], [6.132, 0.121, 20.236], [1.101, 0.876, 17.586], [6.12, 5.276, 20.229], [4.356, 4.113, 22.011], [4.356, 7.89, 23.399], [7.152, 8.48, 14.687], [0.864, 3.75, 16.723], [7.857, 2.643, 23.399], [4.353, 6.182, 19.468], [7.755, 8.044, 19.783], [4.356, 9.363, 22.012], [3.156, 7.961, 19.753], [2.758, 7.981, 16.493], [4.415, 9.567, 19.301], [9.608, 10.478, 22.299], [0.86, 9.364, 22.012], [2.607, 5.228, 22.298], [7.856, 4.115, 22.01], [7.729, 6.573, 18.578], [1.351, 5.857, 12.876], [1.748, 1.404, 14.32], [4.532, 3.878, 18.84], [4.35, 9.225, 17.283], [9.607, 1.346, 23.771], [0.855, 6.639, 21.814], [7.109, 2.678, 18.848], [9.746, 7.649, 15.924], [9.95, 9.209, 17.55], [7.978, 9.749, 18.578], [1.859, 2.108, 16.147], [0.604, 4.089, 19.071], [0.587, 6.075, 18.184], [4.446, 1.13, 18.51], [3.918, 6.336, 17.562], [5.518, 2.474, 17.133], [3.639, 3.04, 16.106], [1.958, 6.208, 15.727], [9.808, 5.186, 12.871], [2.555, 10.213, 13.53], [9.124, 4.871, 15.005], [4.476, 2.997, 11.912], [8.832, 4.503, 17.431], [9.495, 5.048, 20.219], [1.439, 8.518, 17.98], [5.687, 7.989, 19.632], [6.525, 0.607, 16.078], [4.119, 5.292, 15.509]]}, "structure_after_r2SCAN": {"cell_angstrom": [10.5, 10.5, 29.0], "elements": "O O O O Si O O Si O O O Si O O Si O O Si O O O O O O O O O O Si O Si O Si O O Si O Si O O O O Si O Si O O Si O O Si Si Si O O Si O O O O O Si Si O Si Si O Si Si Si O O O O O O O O O O Hf Hf Hf Hf Hf O Hf O O Hf Hf O O O O O O O O Hf O O O Hf Hf O Hf O O Hf Hf O Hf O O Hf O O O O O O Hf O O Hf Hf Hf O O Hf Hf Hf O Hf O O O O O O O O O O Dy O Sn Dy O O O Dy O O Dy Sn O Dy O O O O O Dy", "tags": "010000101011000010001100101101100111011101101010101010001111111000110110212121212221211122121222221122121221111222212111122112112111222211111221111111111111111111111", "positions_angstrom": [[1.927, 1.31, 7.566], [8.929, 2.58, 15.512], [3.949, 4.829, 5.795], [0.362, 1.265, 5.445], [1.901, 1.433, 5.933], [4.692, 8.739, 5.31], [9.768, 10.495, 15.248], [2.369, 4.428, 5.924], [6.637, 2.845, 12.605], [0.579, 6.617, 7.368], [9.713, 9.812, 11.9], [7.085, 6.265, 10.875], [9.398, 4.539, 7.146], [5.057, 4.369, 7.995], [8.849, 8.543, 5.99], [2.846, 0.21, 5.418], [10.542, 3.541, 11.676], [0.757, 1.27, 8.682], [10.086, 7.746, 5.269], [2.122, 8.178, 5.79], [0.352, 0.317, 9.934], [5.845, 7.065, 11.543], [7.41, 8.107, 5.357], [7.438, 3.297, 8.371], [5.326, 2.718, 10.028], [5.612, 6.641, 6.604], [4.638, 7.91, 9.415], [8.563, 1.567, 10.968], [5.364, 5.053, 6.564], [10.374, 7.564, 12.523], [2.774, 5.484, 12.343], [6.166, 9.104, 7.429], [8.04, 3.655, 6.894], [2.463, 4.348, 11.128], [0.296, 5.001, 9.507], [8.929, 8.277, 9.185], [9.86, 1.13, 7.878], [7.456, 1.558, 12.187], [3.826, 1.016, 11.655], [1.231, 2.586, 9.49], [2.357, 2.89, 5.371], [7.927, 7.177, 9.8], [8.563, 1.091, 15.033], [6.804, 4.389, 6.083], [1.002, 3.819, 10.464], [1.598, 4.3, 7.38], [4.421, 9.154, 11.705], [5.981, 8.136, 6.121], [6.456, 0.341, 11.754], [1.528, 5.65, 5.17], [5.023, 10.569, 11.096], [9.491, 1.085, 6.29], [6.07, 3.785, 9.127], [8.904, 10.156, 5.839], [3.611, 9.394, 7.616], [0.962, 7.053, 5.851], [4.082, 4.923, 13.1], [8.432, 9.772, 9.61], [10.421, 8.137, 9.933], [1.767, 9.326, 11.855], [6.434, 5.045, 10.065], [8.765, 4.202, 15.727], [4.474, 7.672, 11.014], [8.875, 8.168, 7.564], [4.966, 9.235, 8.508], [0.256, 5.11, 7.884], [3.177, 6.828, 11.488], [0.384, 8.661, 11.426], [3.306, 9.262, 6.017], [9.336, 0.224, 10.559], [5.182, 10.468, 9.5], [8.444, 2.309, 6.07], [3.323, 6.728, 23.234], [2.71, 2.831, 19.106], [3.319, 1.478, 23.237], [7.938, 5.794, 12.095], [6.821, 9.168, 23.293], [8.321, 1.0, 13.447], [5.068, 1.518, 21.283], [5.105, 7.763, 14.768], [10.322, 5.356, 21.763], [5.071, 2.771, 22.867], [1.572, 8.02, 22.865], [1.047, 5.824, 15.5], [8.57, 8.02, 22.864], [10.446, 2.403, 18.786], [1.908, 7.349, 19.114], [10.433, 0.133, 19.716], [8.57, 1.52, 21.282], [1.571, 2.77, 22.866], [4.62, 2.643, 19.434], [3.322, 9.168, 23.296], [2.395, 9.204, 14.777], [1.573, 4.242, 21.477], [1.567, 1.519, 21.281], [3.322, 3.919, 23.294], [10.32, 6.724, 23.235], [8.568, 6.77, 21.28], [4.809, 10.559, 14.065], [1.59, 1.139, 19.076], [6.819, 6.727, 23.235], [10.321, 3.916, 23.288], [3.371, 0.233, 19.682], [3.324, 10.606, 21.768], [9.575, 8.853, 13.971], [6.821, 1.478, 23.237], [6.821, 5.357, 21.764], [10.529, 8.119, 19.062], [3.158, 5.602, 19.599], [8.693, 1.171, 19.112], [6.042, 9.485, 15.053], [8.571, 9.493, 21.477], [6.821, 10.607, 21.767], [10.322, 9.164, 23.288], [6.822, 3.918, 23.292], [8.509, 4.832, 18.83], [5.069, 6.768, 21.278], [7.162, 4.5, 15.768], [6.886, 0.184, 19.716], [1.809, 1.041, 17.047], [6.781, 5.39, 19.736], [5.071, 4.241, 21.477], [5.071, 8.019, 22.865], [7.748, 8.669, 14.277], [1.534, 3.901, 16.084], [8.572, 2.771, 22.865], [5.07, 6.362, 18.999], [8.456, 8.208, 19.244], [5.071, 9.491, 21.478], [3.842, 8.097, 19.274], [3.481, 8.141, 16.097], [5.108, 9.728, 18.872], [10.323, 10.606, 21.765], [1.575, 9.493, 21.478], [3.322, 5.356, 21.764], [8.571, 4.243, 21.476], [8.388, 6.688, 18.104], [1.498, 5.607, 13.304], [2.291, 1.58, 13.855], [5.2, 4.046, 18.274], [5.022, 9.418, 16.856], [10.321, 1.474, 23.238], [1.57, 6.767, 21.28], [7.765, 2.828, 18.445], [10.443, 7.74, 15.397], [10.68, 9.281, 17.019], [8.714, 9.871, 18.014], [2.577, 2.272, 15.648], [1.191, 4.211, 18.353], [1.37, 6.232, 17.478], [5.149, 1.317, 18.131], [4.71, 6.576, 17.094], [6.197, 2.625, 16.718], [4.359, 3.166, 15.583], [2.909, 6.372, 15.282], [9.87, 5.323, 12.558], [2.975, 10.281, 13.234], [9.66, 5.017, 14.652], [4.6, 3.064, 11.97], [9.548, 4.533, 17.104], [10.259, 5.207, 19.688], [2.166, 8.732, 17.56], [6.382, 8.129, 19.142], [7.178, 0.709, 15.796], [5.012, 5.53, 15.158]]}, "notes_on_the_results": {"known_limit": "Where our DFT code holds a lanthanide's 4f shell in the core, it uses pslibrary's PAW files with an added f projector. That projector was set by agreement with VASP, so a repeat in VASP isn't wholly independent. "}, "run_times": ["melt and quench of 2 cells with the learned potential PET-MAD, 64 runs (165 atoms): 2,145 to 5,283 s each on 4 vCPUs (AMD EPYC, Intel Xeon).", "r²SCAN relaxation in our DFT code, 126 runs (165 atoms): 118 to 1,327 s each on 16 vCPUs (AMD EPYC, Intel Xeon).", "HSE06 single point in our DFT code, 4 runs (165 atoms): 868 to 1,175 s each on 16 vCPUs (AMD EPYC, Intel Xeon)."]}